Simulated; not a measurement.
{"formula": "Ni", "space_group": "Fm-3m", "property": "thermal expansion", "method": {"name": "the quasi-harmonic approximation to first order (Grüneisen's relation), by finite displacements in r²SCAN", "program": "The DFT code for the forces and stresses, with our own scripts for the phonons and their sums", "known_error": "In our test of r²SCAN on 24 metals, mostly elements, the mean coefficient near 300 K was typically 10% from the measured one, and nine in ten were within 27%."}, "notes": ["The phonons are frozen waves at 6 special wavevectors, in supercells of up to 6 atoms, with the crystal pulled and pushed by up to 0.8%.", "The modes and the stiffness are kept as at 0 K, so above 300 K a real crystal's coefficient usually rises further than these do.", "The full quasi-harmonic approximation, which lets the crystal soften as it swells, is no surer than the first order. Here it takes each frequency as a straight line in the strain, which raised its value by 1 to 8% in our test on seven cubic crystals.", "In our test, a finer set of wavevectors typically moved the Grüneisen parameter of a group of modes by under 0.1, but by up to 0.4, and its mean frequency by up to 6%.", "Left out are defects, melting and other changes of phase, and any anharmonicity beyond the modes' shift with strain.", "The spins are held in their order of 0 K at every temperature, so the change of volume as that order is lost, as in Invar, is left out too, as is their heat capacity.", "In our test the first-order coefficient in plain r²SCAN was 15% too low for Ti, and 11% for Cu.", "In our test of r²SCAN on magnetic metals, the mean coefficient was 1% too high for Fe, 18% too high for Co, 19% too low for Ni (against values from memory), and 2.4 times the measured one for Cr, which is near its Néel point.", "The electrons are smeared by 0.25 eV, which weakens any anomaly that comes from the Fermi surface.", "A mean coefficient is over the directions, and at one temperature unless a range is named. The bulk moduli are Reuss's bound. Those at 0 and 300 K are the static lattice's at those temperatures' volumes, so they have only the softening that comes from swelling. The modes are grouped by frequency, and their Grüneisen parameters are weighted by heat capacity. Those, the thermal pressures and any compliances are at the volume of 0 K with zero-point motion, and the mean coefficient is the thermal pressure over three times the modulus there.", "The remaining notes are on the crystal's structure and ground state.", "r²SCAN can give a metal moments that are too large, or that the real one lacks, and can choose the wrong order."], "caution": "The crystal's structure or ground state is in some doubt; see the notes after the results.", "structure": {"cell": {"a": 3.478}, "sites": [["Ni", "4a", 0, 0, 0]], "relaxed_in": "r²SCAN", "starting_structure": "a measured one from the Crystallography Open Database"}, "values": {"mean_linear_expansion_at_300_K_1e-6_per_K": 10.9, "mean_linear_expansion_by_temperature_1e-6_per_K": {"100 K": 5.7, "200 K": 9.7, "300 K": 10.9, "400 K": 11.4, "500 K": 11.6, "700 K": 11.9, "1000 K": 12.1, "1300 K": 12.3}, "mean_linear_expansion_from_300_to_1000_K_1e-6_per_K": 11.7, "fully_quasi_harmonic_expansion_at_300_K_1e-6_per_K": 11.5, "electrons_part_of_expansion_1e-6_per_K": 0.1, "mean_gruneisen_parameter_at_300_K": 1.87, "mean_frequency_by_third_of_the_modes_cm-1": {"lowest": 150, "middle": 212, "highest": 268}, "gruneisen_parameter_by_third_of_the_modes": {"lowest": 1.6, "middle": 1.9, "highest": 2.3}, "part_of_mean_expansion_by_third_of_the_modes_1e-6_per_K": {"lowest": 3.1, "middle": 3.6, "highest": 4.0}, "thermal_pressure_at_300_K_MPa_per_K": 7.0, "zero_point_swelling_percent_of_volume": 0.55, "volume_at_300_K_Å3_per_atom": 10.64, "density_at_300_K_g_per_cm3": 9.16, "static_bulk_modulus_GPa": 218, "bulk_modulus_at_0_K_GPa": 213, "bulk_modulus_at_300_K_GPa": 208, "heat_capacity_at_constant_pressure_at_300_K_J_per_K_mol_atoms": 24.2, "specific_heat_at_300_K_J_per_g_K": 0.412, "electrons_part_of_heat_capacity_J_per_K_mol_atoms": 0.9}, "measured": ["The measured bulk modulus is 187.6 GPa, extrapolated to 0 K (quoted by Li et al., arXiv:2102.01972, 2021).", "The measured heat capacity is 26.1 J/(K·mol of atoms), at 298.15 K (quoted by the CRC Handbook of Chemistry and Physics, 2000).", "The measured linear thermal expansion is 13 × 10⁻⁶/K, at 300 K (quoted by Murzaev et al., Materials, 2023).", "The measured Grüneisen parameter is 1.9, from expansion, compressibility and heat capacity (assessed by Murali et al., arXiv:1504.03537, 2015).", "A measured heat capacity also includes any share of the spins.", "Measured: Grüneisen parameter 1.88 (derived from expansion, compressibility and heat capacity).", "Measured: Grüneisen parameter 1.88 (fcc).", "Measured: bulk modulus 186 GPa (fcc).", "Measured: bulk modulus 186 GPa (isothermal).", "Measured: bulk modulus 190 GPa (adiabatic).", "Measured: density 8.9 g/cm³ (fibre).", "Measured: density 8.91 g/cm³ (fcc, 298 K).", "Measured: density 8.902 g/cm³ (99.95% pure).", "Measured: heat capacity 26 J/(mol K) (300 K, bulk).", "Measured: heat capacity 26.4 J/(mol K) (fcc, 273 to 373 K).", "Measured: heat capacity 26.4 J/(mol K), or 26.4 J/(K·mol of atoms) (fcc).", "Measured: linear thermal expansion coefficient 13.3 10⁻⁶/K (>99% purity).", "Measured: linear thermal expansion coefficient 13 10⁻⁶/K (fcc, 273 to 373 K).", "Measured: volume 10.94 Å³/atom (diffraction)."], "ground_state": {"method": "r²SCAN", "program": "dft", "energy_above_hull_meV_per_atom": 0, "magnetic_order": "ferromagnetic"}, "notes_on_the_results": {"notes": ["The wavevectors were chosen by the learned potential PET-OMat, which gives 11.0 × 10⁻⁶/K for the mean coefficient, on a structure that the potential relaxed and DFT didn't. In our tests such a set typically missed a denser one's mean coefficient by 1%, and one time in ten by 4%.", "No mode at these wavevectors has a negative Grüneisen parameter.", "In DFT the crystal passes our test of stability at the wavevectors that give these numbers, near the volume that zero-point motion gives it. It is stable throughout the zone in the learned potential PET-OMat, on a structure that the potential relaxed and DFT didn't.", "A separate calculation of its harmonic spectrum, by frozen waves, found no imaginary mode at its own wavevectors.", "The remaining notes are on the crystal's structure and ground state.", "Only estimates put some other structures of this formula higher, so one may still be lower. They rest partly on a stored DFT result in the DFT code's r²SCAN, and partly on a structure that a learned potential relaxed, and DFT didn't."]}, "run_times": {"this_property": ["The learned potential PET-OMat, relaxation, and quasi-harmonic phonons in supercells (1-atom unit cell): 30 s on 4 vCPUs (AMD EPYC).", "r²SCAN single point, 8 runs (spin-polarised): from 6 s (1 atom, 27×27×27 k-mesh) to 62 s (2 atoms, 1,344 k-points) on 4 vCPUs, summing to 2.0 min.", "r²SCAN single point, 10 runs (6 atoms, spin-polarised): from 36 s (480 k-points) to 68 s (440 k-points) on 16 vCPUs, summing to 7.9 min.", "Together these used 2.3 vCPU-hours."]}}